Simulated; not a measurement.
{"formula": "Sm3Ru", "space_group": "Pnma", "property": "relaxed structure and formation energy", "method": {"name": "r²SCAN", "program": "our DFT code", "known_error": "On compounds of trivalent lanthanides with 4f in the core in our tests, it missed measured volumes by 1.5% and five formation enthalpies by 0.1 eV per atom on average. Its competing phases and elements may have used one too. Put on one zero, their energies agreed within 0.13 meV per atom in nine of ten, but about one magnetic run in fifty ended in another state."}, "notes": ["A learned potential took the relaxation's first steps, and DFT finished it. No distortion of lower symmetry was looked for, except any that an order of spins or orbitals brings, so the crystal may be unstable against one.", "The hull is built from a list of measured and predicted phases of these elements, in the same method. Most of those were relaxed by a learned potential and then loosely by DFT, which in a few left the potential's cell as it was.", "The states at the Fermi level are averaged over about 0.1 eV.", "A label such as Sm1 counts that element's sites, in the structure's order.", "Our list of phases has no other structure of this formula, so none was compared.", "Sm is calculated as trivalent, with its 4f electrons held in the core, so their moment and levels are left out. Its PAW file is pslibrary's, regenerated with an added f projector that was set by agreement with VASP."], "values": {"formation_energy_eV_per_atom": -0.248, "energy_above_hull_meV_per_atom": 0, "band_gap_eV": 0.0, "states_at_fermi_level_per_eV_per_atom": null, "unenhanced_sommerfeld_coefficient_mJ_per_K2_per_mol_of_atoms": null, "density_g_per_cm3": 8.15, "volume_Å3_per_atom": 28.13, "magnetic_order_without_4f_moments": null, "dimensions_of_bonding": 3, "is_polar": false, "nearest_neighbours_Å": {"Sm–Ru": 2.76}, "neighbours": {"Sm1": "2 Ru at 2.76 and 2.83 Å (139° apart) and 8 Sm (2 at 3.61, 4 at 3.64 and 2 at 3.81 Å)", "Sm2": "3 Ru (1 at 2.86, 1 at 2.98 and 1 at 3.35 Å, the nearest two 103° apart) and 10 Sm at 3.47 to 3.81 Å", "Ru": "8 Sm (6 at 2.76 to 2.98 and 2 at 3.35 Å)"}, "lowest_mixture_of_other_formulas": [{"formula": "Sm5Ru2", "space_group": "C2/c", "share_of_atoms": 0.875, "formation_energy_eV_per_atom": -0.282, "structure_is_from": "the Materials Project"}, {"formula": "Sm", "share_of_atoms": 0.125}], "energy_above_that_mixture_meV_per_atom": -2}, "structure": {"cell": {"a": 7.336, "b": 9.494, "c": 6.463}, "sites": [["Sm", "4c", 0.0468, 0.25, 0.1394], ["Sm", "8d", 0.1758, 0.0675, 0.6727], ["Ru", "4c", 0.389, 0.25, 0.9603]], "relaxed_in": "r²SCAN", "before_relaxation": {"source": "a calculated one from the Materials Project", "space_group": "Pnma", "cell": {"a": 7.342, "b": 9.505, "c": 6.46}, "sites": [["Sm", "4c", 0.0452, 0.25, 0.1391], ["Sm", "8d", 0.1752, 0.0674, 0.673], ["Ru", "4c", 0.3878, 0.25, 0.96]]}}, "notes_on_the_results": {"notes": ["The formation energy is relative to rhombohedral Sm (with weak antiferromagnetic 5d moments in r²SCAN; another order or stacking of that metal may lie slightly lower) and hcp Ru.", "The relaxed crystal is itself among the listed phases, one from the Materials Project, and the Materials Project or the COD lists a sample in its space group.", "Formation energies here have false steps from one lanthanide to the next. The energy above the hull mostly cancels these steps. These calculations overstate the lanthanides' contraction. In our r²SCAN tests against measured cells, insulators' volumes were typically 2% too large with Pr or Nd and 1 to 2% too small with Dy to Tm, against 0.5% too large with Y, La or Lu.", "No lower state came from starting with parallel or opposed spins.", "Its lanthanide's own metal may have a lower magnetic order or stacking than we have counted, which could raise the energy above the hull slightly.", "In r²SCAN the crystal came out without moments, but a metal with much Sm can have a lower state with weak 5d moments, as the element has. Its formation energy, and any height above the hull, would then be slightly too high."]}, "run_times": {"relaxation_and_ground_state": ["Our DFT code, r²SCAN single point, 2 runs (16 atoms): 17 s (72 k-points, light settings) and 2.1 min (24 k-points, spin-polarised) on 4 vCPUs (AMD EPYC).", "Our DFT code, r²SCAN single point, 18 runs (16 atoms): from 13 s to 41 s (both of those: 72 k-points, spin-polarised, light settings) on 16 vCPUs (AMD EPYC), summing to 7.2 min.", "Our DFT code, r²SCAN relaxation (16 atoms, 96 k-points, 6 steps): 22 s on 16 vCPUs (AMD EPYC).", "Our DFT code, r²SCAN single point with band energies (16 atoms, 96 k-points, bands at 116 k-points): 40 s on 16 vCPUs (AMD EPYC).", "Together these used 2.3 vCPU-hours."]}}